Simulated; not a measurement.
{"formula": "CsSmGeSe4", "space_group": "P2_12_12_1", "property": "formation and cohesive energy", "units": {"formation energy": "eV per atom"}, "notes": ["The measured volume is a single paper's, mostly at room temperature, and other papers' can differ from it by 1 or 2%.", "These energies are for 0 K, without zero-point motion, and without spin–orbit coupling unless their method names it.", "The starting structure is a measured one from the Crystallography Open Database, with 28 atoms in the primitive cell.", "Our PAW files hold the 4f electrons of Sm in the core, as those of a trivalent ion, so its 4f moments and levels are left out unless a method treats that shell by name.", "A method without structure_from relaxed the crystal itself. Its time sums all of its runs on this crystal, with any search of magnetic orders. A method with structure_from starts from that ground state, whose runs its time leaves out, and so does one with relaxed_again_from, which then relaxes the crystal by its own method. Runs on elements and free atoms, which many crystals share, are mostly left out too. Machines differ, so like runs' times can differ severalfold. K-points are counted before symmetry."], "calculated": {"the local density approximation": [{"method": "LDA", "program": "our DFT code", "notes": ["Its PAW files were made for PBE, and in tests two programs' LDA formation energies typically differed by 0.01 eV per atom, and by 0.02 in oxides."], "values": {"formation energy": -1.16}, "volume_above_measured_percent": -6.0, "vCPU_hours": 1.4, "longest_run": "Our DFT code, LDA relaxation (28 atoms, 12 k-points, 8 steps): 3.5 min on 4 vCPUs (AMD EPYC)"}], "GGAs": [{"method": "AM05", "program": "VASP 6.6.1", "values": {"formation energy": -1.159}, "volume_above_measured_percent": 2.9}, {"method": "BLYP", "program": "our DFT code", "values": {"formation energy": -1.188}, "volume_above_measured_percent": 16.4, "vCPU_hours": 1.9, "longest_run": "Our DFT code, BLYP relaxation (28 atoms, 8 k-points, 10 steps): 6.7 min on 4 vCPUs (Intel Xeon)"}, {"method": "PBE", "program": "VASP 6.6.1", "values": {"formation energy": -1.171}, "volume_above_measured_percent": 7.0}, {"method": "PBE", "program": "our DFT code", "values": {"formation energy": -1.174}, "volume_above_measured_percent": 6.9, "vCPU_hours": 1.8, "longest_run": "Our DFT code, PBE single point (28 atoms, 50 k-points): 4.1 min on 4 vCPUs (Intel Xeon)"}, {"method": "PBEsol", "program": "our DFT code", "values": {"formation energy": -1.161}, "volume_above_measured_percent": -1.0, "vCPU_hours": 2.1, "longest_run": "Our DFT code, PBEsol single point (28 atoms, 12 k-points, spin-polarised): 3.5 min on 4 vCPUs (Intel Xeon)"}, {"method": "PBEsol", "program": "VASP 6.6.1", "values": {"formation energy": -1.157}, "volume_above_measured_percent": -0.8}, {"method": "revPBE", "program": "our DFT code", "values": {"formation energy": -1.142}, "volume_above_measured_percent": 13.2, "vCPU_hours": 2.9, "longest_run": "Our DFT code, revPBE relaxation (28 atoms, 8 k-points, 8 steps): 5.5 min on 4 vCPUs (Intel Xeon)"}, {"method": "RPBE", "program": "our DFT code", "values": {"formation energy": -1.135}, "volume_above_measured_percent": 14.8, "vCPU_hours": 3.0, "longest_run": "Our DFT code, RPBE relaxation (28 atoms, 8 k-points, 7 steps): 4.8 min on 4 vCPUs (Intel Xeon)"}], "GGAs with dispersion forces": [{"method": "BEEF-vdW", "program": "VASP 6.6.1", "values": {"formation energy": -1.187}, "volume_above_measured_percent": 8.2}, {"method": "optB86b-vdW", "program": "VASP 6.6.1", "values": {"formation energy": -1.189}, "volume_above_measured_percent": -0.1}, {"method": "optB88-vdW", "program": "VASP 6.6.1", "values": {"formation energy": -1.209}, "volume_above_measured_percent": 1.6}, {"method": "PBE+D3", "program": "our DFT code", "values": {"formation energy": -1.172}, "volume_above_measured_percent": -0.6, "vCPU_hours": 2.0, "longest_run": "Our DFT code, PBE+D3 relaxation (28 atoms, 12 k-points, 10 steps): 3.0 min on 16 vCPUs (Intel Xeon)"}, {"method": "rev-vdW-DF2", "program": "VASP 6.6.1", "values": {"formation energy": -1.175}, "volume_above_measured_percent": 0.4}, {"method": "revPBE+D3", "program": "our DFT code", "values": {"formation energy": -1.16}, "volume_above_measured_percent": -1.1, "vCPU_hours": 1.8, "longest_run": "Our DFT code, revPBE+D3 single point (28 atoms, 50 k-points): 4.3 min on 4 vCPUs (Intel Xeon)"}, {"method": "rVV10", "program": "VASP 6.6.1", "values": {"formation energy": -1.146}, "volume_above_measured_percent": 3.2}, {"method": "vdW-DF-cx", "program": "VASP 6.6.1", "values": {"formation energy": -1.181}, "volume_above_measured_percent": -1.4}, {"method": "vdW-DF2", "program": "VASP 6.6.1", "values": {"formation energy": -1.186}, "volume_above_measured_percent": 12.1}, {"method": "vdW-DF3-opt2", "program": "VASP 6.6.1", "values": {"formation energy": -1.171}, "volume_above_measured_percent": -0.7}], "meta-GGAs": [{"method": "LAK", "program": "VASP 6.6.1", "values": {"formation energy": -1.315}, "volume_above_measured_percent": 6.8}, {"method": "MS2", "program": "VASP 6.6.1", "values": {"formation energy": -1.248}, "volume_above_measured_percent": 2.9}, {"method": "revTPSS", "program": "VASP 6.6.1", "notes": ["In our tests this functional took one or more elements, which it isn't run on, to energies that seem too low by over 0.1 eV per atom. A compound could do the same."], "values": {"formation energy": -1.245}, "volume_above_measured_percent": 3.4}, {"method": "r²SCAN", "program": "our DFT code", "values": {}, "volume_above_measured_percent": 3.6, "vCPU_hours": 0.77, "longest_run": "Our DFT code, r²SCAN single point (28 atoms, 12 k-points, spin-polarised): 80 s on 4 vCPUs (AMD EPYC)"}, {"method": "r²SCAN", "program": "VASP 6.6.1", "values": {}, "volume_above_measured_percent": 3.7}, {"method": "r²SCAN+D3", "program": "our DFT code", "values": {}, "volume_above_measured_percent": 0.3, "vCPU_hours": 1.4, "longest_run": "Our DFT code, r²SCAN+D3 single point with band energies (28 atoms, 12 k-points, bands at 34 k-points): 1.8 min on 16 vCPUs (Intel Xeon)"}, {"method": "r²SCAN+D4", "program": "our DFT code", "values": {}, "volume_above_measured_percent": 1.5, "vCPU_hours": 0.84, "longest_run": "Our DFT code, r²SCAN+D4 single point (28 atoms, 12 k-points, spin-polarised): 86 s on 4 vCPUs (Intel Xeon)"}, {"method": "r²SCAN+rVV10", "program": "our DFT code", "values": {}, "volume_above_measured_percent": -0.2, "vCPU_hours": 1.7, "longest_run": "Our DFT code, r²SCAN+rVV10 single point with band energies (28 atoms, 12 k-points, bands at 34 k-points): 2.0 min on 16 vCPUs (Intel Xeon)"}, {"method": "r²SCAN-L", "program": "VASP 6.6.1", "notes": ["In our tests this functional took one or more elements, which it isn't run on, to energies that seem too low by over 0.1 eV per atom. A compound could do the same."], "values": {"formation energy": -1.305}, "volume_above_measured_percent": 3.1}, {"method": "SCAN", "program": "VASP 6.6.1", "values": {"formation energy": -1.32}, "volume_above_measured_percent": 2.6}], "hybrid functionals": [{"method": "B3LYP", "program": "our DFT code", "values": {"formation energy": -1.341}, "volume_above_measured_percent": 12.5, "vCPU_hours": 11, "longest_run": "Our DFT code, B3LYP relaxation (28 atoms, 9 k-points, 9 steps): 16 min on 32 vCPUs (AMD EPYC)"}, {"method": "HSE06", "program": "our DFT code", "values": {}, "volume_above_measured_percent": 5.0, "vCPU_hours": 8.3, "longest_run": "Our DFT code, HSE06 relaxation (28 atoms, 9 k-points, 6 steps): 8.4 min on 32 vCPUs (AMD EPYC)"}, {"method": "HSE06+D3", "program": "our DFT code", "values": {"formation energy": -1.363}, "volume_above_measured_percent": -4.4, "vCPU_hours": 10, "longest_run": "Our DFT code, HSE06+D3 relaxation (28 atoms, 9 k-points, 6 steps): 11 min on 32 vCPUs (AMD EPYC)"}, {"method": "HSEsol", "program": "our DFT code", "values": {"formation energy": -1.338}, "volume_above_measured_percent": -0.3, "vCPU_hours": 10, "longest_run": "Our DFT code, HSEsol relaxation (28 atoms, 9 k-points, 8 steps): 10 min on 32 vCPUs (AMD EPYC)"}, {"method": "PBE0", "program": "our DFT code", "values": {}, "volume_above_measured_percent": 4.8, "vCPU_hours": 7.5, "longest_run": "Our DFT code, PBE0 relaxation (28 atoms, 9 k-points, 7 steps): 9.2 min on 32 vCPUs (AMD EPYC)"}, {"method": "r²SCAN0", "program": "our DFT code", "values": {}, "volume_above_measured_percent": 3.1, "vCPU_hours": 6.0, "longest_run": "Our DFT code, r²SCAN0 relaxation (28 atoms, 9 k-points, 4 steps): 6.0 min on 32 vCPUs (AMD EPYC)"}, {"method": "r²SCANh", "program": "our DFT code", "values": {}, "volume_above_measured_percent": 3.4, "vCPU_hours": 5.0, "longest_run": "Our DFT code, r²SCANh relaxation (28 atoms, 9 k-points, 4 steps): 5.0 min on 32 vCPUs (AMD EPYC)"}]}, "without_a_value": [{"methods": ["HSE06 in VASP"], "why": "Our set-up doesn't run it."}, {"methods": ["r²SCAN in ABINIT"], "why": "Our set-up doesn't run it."}, {"methods": ["OFR2 in VASP"], "why": "Our set-up doesn't run it."}]}